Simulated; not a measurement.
{"formula": "SI2O6", "space_group": "C2/c", "property": "point defect", "of": {"defect": "N on O's site", "site": ["O", "8f", 0.2159, 0.4902, 0.1417]}, "method": {"name": "r²SCAN+rVV10 supercell at one k-point, searched from several starting structures in PBEsol, corrected for its size, and set against HSE06's band edges", "program": "VASP 6.6.1, with our DFT code for the band edges and the permittivity, and pydefect 0.10.1 for the correction", "known_error": "Twenty-four acceptors' levels were 0.26 eV from measured ones on average, and mostly too deep; formation energies were 0.5 eV off for Schottky and Frenkel pairs, nearly all in halides, and a like calculation of neutral oxygen vacancies was 0.8 eV off."}, "notes": ["The remaining notes are on the crystal's structure and ground state.", "The gap in r²SCAN+rVV10 is typically 20 to 30% too narrow, by our tests."], "caution": "Some of these results are doubtful; see the notes after them.", "values": {"host_band_gap_eV": 3.08, "stable_charges": [1, 0, -1], "transition_levels": [{"charges": "+1/0", "above_valence_band_eV": 0.7, "below_conduction_band_eV": 2.38}, {"charges": "0/-1", "above_valence_band_eV": 1.4, "below_conduction_band_eV": 1.68}], "formation_energy_with_fermi_level_at_valence_band_top_eV": {"+1": 3.33, "0": 4.04, "-1": 5.43}, "formation_energy_with_fermi_level_in_mid_gap_eV": 3.89, "growth_for_these_energies": {"chemical_potentials_from_elements_at_0_K_eV": {"N": -1.03, "O": -0.38}, "in_equilibrium_with": ["N₂ gas at 1000 K and 1 bar", "solid S₂I₂O₁₁ from the Materials Project", "solid S₄I₂O₁₅ from the Materials Project"]}, "unpaired_electrons": {"+1": 0, "0": 1, "-1": 0}, "capture_of_a_carrier": {"charge_before": 0, "captures": "electron", "zero_phonon_line_eV": 1.68, "relaxation_energy_eV": 1.02, "mean_phonon_energy_meV": 43, "huang_rhys_factor": 23.9, "classical_barrier_to_nonradiative_capture_eV": 0.11, "emission_peak_if_radiative_eV": 0.66, "emission_width_at_300_K_eV": 0.6}}, "structure": {"cell": {"a": 15.198, "b": 4.681, "c": 9.826, "beta": 125.14}, "sites": [["S", "4e", 0, 0.1852, 0.25], ["I", "8f", 0.1635, 0.2898, 0.7531], ["O", "8f", 0.0215, 0.3615, 0.1471], ["O", "8f", 0.0947, 0.0025, 0.3686], ["O", "8f", 0.2159, 0.4902, 0.1417]], "relaxed_in": "r²SCAN+rVV10", "starting_structure": "a calculated one from the Materials Project"}, "ground_state": {"method": "r²SCAN+rVV10", "program": "our DFT code", "energy_above_hull_meV_per_atom": 0, "magnetic_order": "none"}, "notes_on_the_results": {"notes": ["Charges from +1 to −1 were calculated, in a supercell of 54 atoms whose images lie 9.8 Å apart. There, at one mean-value k-point, away from Γ, VASP relaxed eleven defect structures with PBEsol, and then, with r²SCAN+rVV10, the best at each charge that the defect held. A relaxation stops, often at its first step in the second functional, once it is predicted to gain under 4 meV more in the first or 8 meV in the second, and that gain is counted. One that runs out of steps may have up to 50 meV left. The size correction (after Kumagai and Oba) uses a static permittivity of 4 to 47 by axis. Of three sites it is on the one that is lowest at a charge of −1, by 0.53 and 0.61 eV in PBEsol. Its other charges were started only there, and on another site its levels may differ.", "Aligned by the mean electrostatic potential, HSE06's valence-band top lies 0.58 eV below r²SCAN+rVV10's, and its conduction-band bottom 0.30 eV above r²SCAN+rVV10's, whose gap is 2.21 eV with the supercell's settings. These values leave out spin–orbit coupling, which narrows the ground state's gap by 0.10 eV. Unless it is said below, a deep level stays put while those edges move, so its depth changes by that edge's shift.", "At a charge of −1, it has 2 I at 1.94 to 1.99 Å, where O had 2 I at 1.98 Å. At a charge of 0, with one unpaired electron and 59% of the atoms' spin on one N, it has 2 I at 1.95 Å, where O had 2 I at 1.98 Å, and lies 0.4 Å off the site. At a charge of +1, it has 2 I at 1.91 Å, where O had 2 I at 1.98 Å, and lies 0.5 Å off the site.", "By these energies the crystal can't form from I₂ and O₂ at 1000 K and 1 bar (−1.06 eV for I and −1.10 eV for O), so the growth that needs the least of those gases is taken, whether or not it is the best.", "At a charge of 0 the defect can capture an electron from the conduction-band bottom, which frees 1.68 eV. The atoms then move, by 3.6 amu^½ Å in mass-weighted distance, and give 1.02 eV to phonons, so the emission peaks at 0.66 eV. Of that relaxation, 0.36 eV is the correction for the cell's size, mostly for the ions' polarisation beyond it. The motion and its forces are only those within the cell. By the forces that set off that motion, the phonons' mean energy is 43 meV, and so the Huang–Rhys factor is 24. That makes the band 0.49 eV wide at half its height in the cold, and 0.60 eV at 300 K. The two states' parabolas cross 0.11 eV up, which is the classical barrier to capture without light. Any error in HSE06's gap passes into these energies. Stiff modes rule the phonons' mean energy, so the Huang–Rhys factor is a lower bound. The electron is taken from its band's edge, though by this method it first traps itself in this crystal, by 0.66 eV, which would lower the zero-phonon line by as much. In our tests in GaN, this method's emission peaks were 0.15 to 0.9 eV too low.", "By this method, the last hole at a charge of +1 is bound hardly more deeply, if at all, than one that traps itself in the perfect crystal, which gains 0.56 eV with its self-interaction avoided. So it may belong or pass to the host, and that charge may not be stable. Only the nearest neighbours are listed, so longer bonds may be left out. HSE06 often makes so wide a gap too narrow, by a few tenths of an eV or, in the widest, by over 2 eV, so levels may lie further from one edge or both than is given, and one just inside the true gap may be missed. The edges' error also passes into the formation energies of charged states, and of those with a shallow or localised carrier."]}, "run_times": {"this_property": ["Our DFT code, r²SCAN single point (18 atoms, 40 k-points): 10 s on 4 vCPUs (AMD EPYC).", "Our DFT code, r²SCAN single point (18 atoms, 135 k-points): 12 s on 16 vCPUs (AMD EPYC).", "Our DFT code, r²SCAN single point with band energies (18 atoms, 40 k-points, bands at 86 k-points): 11 s on 16 vCPUs (AMD EPYC).", "Our DFT code, r²SCAN single point with band energies, 2 runs (18 atoms, 40 k-points): 13 s (bands at 18 k-points) and 17 s (bands at 26 k-points) on 4 vCPUs (AMD EPYC).", "Our DFT code, HSE06 single point with band energies (18 atoms, 45 k-points, bands at 5 k-points): 2.6 min on 16 vCPUs (AMD EPYC).", "Our DFT code, r²SCAN single point with band energies (18 atoms, 81 k-points, bands at 4 k-points): 16 s on 4 vCPUs (AMD EPYC).", "Our DFT code, r²SCAN DFPT Γ-point phonons, permittivity and Born charges with their ground state (18 atoms, 60 k-points, further k-points of its own for the field's response): 72 s on 16 vCPUs (AMD EPYC).", "Our DFT code, r²SCAN DFPT Γ-point phonons with their ground state (18 atoms, 225 k-points): 93 s on 16 vCPUs (AMD EPYC).", "pydefect, finite-size charge corrections, 12 runs: 2 to 3 s each on 4 vCPUs (Intel Xeon), summing to 28 s.", "Its runs, timed or not, include those on the perfect crystal, and any on an element, but not those behind its hull of competing phases."]}}